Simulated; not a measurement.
{"formula": "Pd3RhSe8", "space_group": "R-3m", "property": "orbital make-up of the electronic states", "method": {"name": "r²SCAN+rVV10, with Löwdin's projections of the states", "program": "our DFT code", "known_error": "In our tests on 61 crystals, our DFT code and VASP agreed within 0.05 eV on a centre and 1 point on a share nine times in ten, but another choice of orbitals often changes a share by 10 to 60% of itself, and typically moves a centre by 0.1 eV, or by 0.3 for an early metal's d and 0.7 for a metal's p."}, "notes": ["Our DFT code projects the states on free atoms' orbitals, made orthogonal by Löwdin's method, and our own script averages over energy, so counts and shares are approximate.", "A shell's centre is the mean energy of the middle 80% of its filled states, over all its element's atoms, and its marks are the means around their 10% and 90% points. Its count includes its share of the bonds, so a formally empty shell has one too.", "Energies are from the Fermi level, and states are counted down to −12 eV, or −17 for Se 4p. A shell may have gaps between its marks, so its centre is a mean and needn't be a level. Weight in a distant band can pull a mark far out, and the centre too.", "Densities of states are of both spins, and are converged to about 5%, except beside narrow peaks and in dips. Those at the Fermi level are averaged over about 0.1 eV, so beside a steep edge they take in its tail.", "The rest of the states lies in shells that aren't named, such as most elements' outer s, or in no orbital, as between the atoms. Most metals' empty p shells aren't projected on, so their neighbours' counts and shares take in part of that weight.", "These states are calculated without spin–orbit coupling, which would split Se 4p."], "structure": {"cell": {"a": 7.362, "c": 16.472}, "sites": [["Pd", "9d", 0.5, 0, 0.5], ["Rh", "3b", 0, 0, 0.5], ["Se", "6c", 0, 0, 0.2464], ["Se", "18h", 0.1647, 0.8353, 0.5797]], "relaxed_in": "r²SCAN+rVV10", "starting_structure": "a calculated one from the Alexandria database"}, "values": {"filled_shells": {"Pd 4d": {"electrons_per_atom": 8.7, "centre_eV": -3.92, "lower_mark_eV": -5.4, "upper_mark_eV": -2.0}, "Rh 4d": {"electrons_per_atom": 7.9, "centre_eV": -2.56, "lower_mark_eV": -4.9, "upper_mark_eV": -0.7}, "Se 4p": {"electrons_per_atom": 4.3, "centre_eV": -3.07, "lower_mark_eV": -5.5, "upper_mark_eV": -0.7}}, "states_at_the_fermi_level_per_eV_per_atom": 0.3, "mean_states_per_eV_per_atom_in_ranges_from_the_fermi_level": {"−1.5 to 0 eV": 0.73, "−0.3 to 0 eV": 0.42, "0 to 0.3 eV": 0.23, "0 to 1.5 eV": 0.43}, "shares_at_the_fermi_level_percent": {"Se 4p": 77, "Rh 4d": 13, "Pd 4d": 7, "the rest": 3}, "states_at_the_fermi_level_per_eV_per_atom_of_its_element": {"Pd 4d": 0.091, "Rh 4d": 0.48, "Se 4p": 0.35}}, "ground_state": {"method": "r²SCAN+rVV10", "program": "our DFT code", "energy_above_hull_meV_per_atom": 53, "magnetic_order": "none"}, "notes_on_the_results": {"notes": ["Within 1.5 eV of the Fermi level the density of states, per eV and atom and averaged over about 0.1 eV, is highest (1.02) at the lower end of that range. Within 1.5 eV of the Fermi level it is lowest (0.20) at +0.25 eV."]}, "run_times": {"this_property": ["Our DFT code, r²SCAN+rVV10 single point with density of states (12 atoms, 6×6×6 k-mesh, 11×11×11 k-mesh for the density of states): 18 s on 16 vCPUs (AMD EPYC)."]}}